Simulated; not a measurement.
{"formula": "Y2ScPt2In3", "space_group": "Amm2", "property": "electric field gradients and quadrupole couplings", "method": {"name": "r²SCAN", "program": "dft", "known_error": "These runs use's own PAW data, which differ from the ground state's."}, "notes": ["The gradients are for atoms at rest. Vzz is the tensor's principal value of largest size. A coupling is the size of eQVzz/h, for the isotope's tabulated quadrupole moment Q (Stone, IAEA, INDC(NDS)-0833, 2021). A site's number counts its element's sites in the structure's order.", "Spin–orbit coupling is left out, which can move the gradients at and beside Pt and In. In our tests it moved some heavy elements' by next to nothing, and Bi's in Bi₂Se₃ by over half.", "We haven't compared a gradient at Pt with measurement, so the known error doesn't cover it."], "caution": "Some of these results are doubtful; see the notes after them.", "values": {"sites": {"Y": {"Vzz_1e21_V_per_m2": 6.82, "asymmetry": 0.45}, "Sc": {"Vzz_1e21_V_per_m2": 3.69, "asymmetry": 0.27, "isotope": "45Sc", "quadrupole_coupling_size_MHz": 19.6, "highest_NQR_line_MHz": 4.18}, "Pt": {"Vzz_1e21_V_per_m2": 28.1, "asymmetry": 0.26, "Vzz_axis": "along a"}, "In1": {"Vzz_1e21_V_per_m2": -11.1, "asymmetry": 0.49, "isotope": "115In", "quadrupole_coupling_size_MHz": 206, "highest_NQR_line_MHz": 33.7}, "In2": {"Vzz_1e21_V_per_m2": -9.36, "asymmetry": 0.55, "isotope": "115In", "quadrupole_coupling_size_MHz": 175, "highest_NQR_line_MHz": 28.4}}}, "structure": {"cell": {"a": 3.544, "b": 13.263, "c": 7.594}, "sites": [["Y", "4d", 0, 0.2106, 0], ["Sc", "2a", 0, 0, 0.3656], ["Pt", "4e", 0.5, 0.1588, 0.2936], ["In", "2b", 0.5, 0, 0.026], ["In", "4e", 0.5, 0.1131, 0.6705]], "relaxed_in": "r²SCAN", "starting_structure": "a calculated one from the Open Quantum Materials Database"}, "ground_state": {"method": "r²SCAN", "program": "dft", "energy_above_hull_meV_per_atom": 34, "magnetic_order": "none"}, "notes_on_the_results": {"notes": ["By Löwdin's projections in the DFT code, Pt's d orbitals hold 9.04 electrons, and dxy + dx²−y² − (dxz + dyz)/2 − dz² is −0.01, with z along the axis of Vzz. These counts move charge from anions to cations, so they compare only between sites with like neighbours, and to about 0.03 electron. A positive imbalance makes Vzz more positive, but uneven p orbitals, which aren't counted, often outweigh it.", "The gradient at Pt is what is left of large parts that cancel.", "At Y, Sc, In1 and In2, a coarser mesh of k-points may change the gradient by up to a quarter, or by 0.04 × 10²¹ V/m² where it is small."]}, "run_times": {"this_property": ["r²SCAN single point with electric field gradients (8 atoms, 2,176 k-points): 98 s on 4 vCPUs (Intel Xeon).", "r²SCAN single point with electric field gradients on a coarser k-mesh as a check (8 atoms, 1,120 k-points): 71 s on 4 vCPUs (Intel Xeon).", "r²SCAN single point (8 atoms, 540 k-points): 36 s on 4 vCPUs (AMD EPYC).", "Together these used 14 vCPU-minutes."]}}